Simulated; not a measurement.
{"formula": "LaCuMg2S4", "space_group": "Cmcm", "property": "Seebeck coefficient against doping and temperature", "of": {"carriers": "electrons"}, "method": {"name": "Boltzmann equation at a constant relaxation time, on HSE06's bands with spin–orbit coupling, as our own script fitted them to its levels and r²SCAN's", "program": "The DFT code and BoltzTraP2 26.3.1", "known_error": "In our only tests with gaps over 1 eV in r²SCAN, on three oxides and TiCoSb, whose gaps reach 2.2 eV, it fell short of all 14 measured coefficients, typically by a third. Our checks add no k-points between the lines that a note describes, so a value can occasionally be off by several times what they show, above all where many bands cross near an edge, as in a supercell."}, "notes": ["Each mass is that of one parabolic band with as many electrons and the same conductivity or Seebeck coefficient.", "The values without an axis are for grains of all orientations side by side.", "While one sign of carrier conducts, the coefficient depends on how the relaxation time changes with energy, and not on its length. The second set of values has scattering in proportion to the density of states, which in doped crystals missed measurements by more, nearly always falling short, and sometimes had the wrong sign.", "The highest power factor is sought among the dopings of 10¹⁷ to 10²¹ per cm³ that give the coefficient the carriers' own sign, and leave the Fermi level within 0.5 eV of the gap.", "Doping only moves the Fermi level in the static crystal's bands, which is crude at 10²¹ per cm³. Phonon drag and polarons are left out, and whether the crystal can be so doped or so heated isn't calculated.", "The remaining notes are on the crystal's structure and ground state.", "r²SCAN puts Cu's and Ag's filled d levels too high, so such a compound's gap is typically 0.6 to 1.1 eV too narrow, and can close."], "caution": "Some of these results are doubtful; see the notes after them.", "values": {"net_doping_per_cm3": [1e+18, 1e+19, 1e+20, 1e+21], "seebeck_coefficient_microvolt_per_K": {"300 K": [-387, -198, -62, null], "600 K": [-480, -286, -120, null], "900 K": [-540, -344, -166, null]}, "seebeck_coefficient_with_scattering_by_density_of_states_microvolt_per_K": {"300 K": [-339, -153, -30, null], "600 K": [-424, -231, -69, null], "900 K": [-476, -280, -104, null]}, "seebeck_coefficient_by_axis_microvolt_per_K": {"a": {"300 K": [-390, -201, -64, null], "600 K": [-486, -291, -127, null], "900 K": [-552, -356, -181, null]}, "b": {"300 K": [-386, -197, -60, null], "600 K": [-478, -283, -116, null], "900 K": [-536, -339, -161, null]}, "c": {"300 K": [-382, -194, -61, null], "600 K": [-475, -281, -112, null], "900 K": [-527, -330, -147, null]}}, "conductivity_over_relaxation_time_1e18_per_ohm_m_s": {"300 K": [0.062, 0.62, 5.4, null], "600 K": [0.058, 0.57, 5.2, null], "900 K": [0.053, 0.53, 4.9, null]}, "conductivity_over_relaxation_time_by_axis_1e18_per_ohm_m_s": {"a": {"300 K": [0.07, 0.7, 6.4, null], "600 K": [0.067, 0.67, 6.3, null], "900 K": [0.064, 0.64, 6.2, null]}, "b": {"300 K": [0.068, 0.67, 5.7, null], "600 K": [0.062, 0.61, 5.4, null], "900 K": [0.056, 0.56, 5.1, null]}, "c": {"300 K": [0.049, 0.48, 4.0, null], "600 K": [0.044, 0.43, 3.8, null], "900 K": [0.039, 0.38, 3.4, null]}}, "undoped_seebeck_coefficient_microvolt_per_K": {"900 K": -492}, "undoped_seebeck_coefficient_with_scattering_by_density_of_states_microvolt_per_K": {"900 K": -1037}, "undoped_seebeck_coefficient_by_axis_microvolt_per_K": {"a": {"900 K": -565}, "b": {"900 K": -530}, "c": {"900 K": -336}}, "undoped_conductivity_over_relaxation_time_1e18_per_ohm_m_s": {"900 K": 1.6e-05}, "undoped_conductivity_over_relaxation_time_by_axis_1e18_per_ohm_m_s": {"a": {"900 K": 1.9e-05}, "b": {"900 K": 1.7e-05}, "c": {"900 K": 1.3e-05}}, "undoped_carriers_of_each_sign_per_cm3": {"900 K": 220000000000000.0}, "fermi_level_above_the_conduction_band_bottom_eV": {"300 K": [-0.05, 0.02, 0.16, null], "600 K": [-0.16, -0.03, 0.14, null], "900 K": [-0.29, -0.11, 0.11, null]}, "conductivity_mass_in_electron_masses": {"300 K": [0.45, 0.46, 0.52, null], "600 K": [0.49, 0.49, 0.55, null], "900 K": [0.53, 0.53, 0.58, null]}, "seebeck_mass_in_electron_masses": {"300 K": [0.44, 0.44, 0.45, null], "600 K": [0.45, 0.45, 0.48, null], "900 K": [0.48, 0.48, 0.51, null]}, "highest_power_factor_over_relaxation_time_1e10_W_per_m_K2_s": {"300 K": 2.7, "600 K": 7.4, "900 K": 14}, "doping_at_that_power_factor_per_cm3": {"300 K": 2e+19, "600 K": 9e+19, "900 K": 2e+20}, "seebeck_coefficient_at_that_power_factor_microvolt_per_K": {"300 K": -138, "600 K": -126, "900 K": -117}, "gap_of_these_bands_eV": 2.02}, "structure": {"cell": {"a": 3.838, "b": 12.507, "c": 12.87}, "sites": [["La", "4c", 0, 0.1185, 0.25], ["Cu", "4c", 0, 0.8494, 0.25], ["Mg", "8f", 0, 0.3734, 0.0553], ["S", "4a", 0, 0, 0], ["S", "4c", 0, 0.4465, 0.25], ["S", "8f", 0, 0.271, 0.6143]], "relaxed_in": "r²SCAN", "starting_structure": "a calculated one from the Alexandria database"}, "ground_state": {"method": "r²SCAN", "program": "dft", "energy_above_hull_meV_per_atom": 48, "magnetic_order": "none"}, "notes_on_the_results": {"notes": ["The bands are r²SCAN's, corrected by a fit to HSE06's own levels at 48 k-points. Near the edges the fit misses a point that is left out of it by about 12 meV, on average.", "The bands have a gap of 2.02 eV, against a gap of 1.47 eV in r²SCAN with spin–orbit coupling. HSE06 places f bands only roughly, so these results would be unreliable if the narrow f bands of La lay near a band edge, which this calculation doesn't tell.", "The sums count the calculated bands' states within 1.2 eV of the band edges, with BoltzTraP2's limit on the Fermi function's argument (fd._FD_XMAX) set to 60. For the second set, our script finds the mean squared velocity at each energy in bins of 0.005 meV, on up to eight randomly shifted k-meshes.", "BoltzTraP2 interpolated the bands from 264 k-points that symmetry leaves distinct, and misses further points near the edges by about 2 meV. The crystal's lattice planes lie up to 12.9 Å apart, so each k-point near a band edge was put on a line of 12 across the zone, at right angles to those planes. As a check, the sums were repeated with lines of half as many, and with a Fourier series that is smoother from one line to the next, each time with other random shifts. That changes the given tables of Seebeck coefficients and conductivities by 5% or less, with a coefficient's size taken as at least 86 μV/K and at most 500.", "The undoped values hang on the gap, and the coefficient above all on the assumption that electrons and holes have the same relaxation time. At 900 K they hold only for a perfect crystal, since a real one's defects can outnumber so few carriers. At 300 and 600 K so few carriers cross the gap that they aren't given.", "A null Seebeck coefficient at one doping is where the Fermi level would lie over 0.5 eV beyond the gap, which wasn't calculated."]}, "run_times": {"this_property": ["r²SCAN+SOC single point with band energies, 6 runs (16 atoms, 40 k-points): from 14 s (bands at 11 k-points) to 53 s (bands at 16 k-points) on 16 vCPUs (Intel Xeon), summing to 3.5 min.", "Gaussian-process model of a hybrid's correction to the bands, 4 runs: 1 to 2 s each on 4 vCPUs (AMD EPYC), summing to 6 s.", "HSE06+SOC single point with band energies, 3 runs (16 atoms, 12 k-points, light settings): from 68 s to 4.3 min (both of those: bands at 12 k-points) on 16 vCPUs, summing to 9.7 min.", "r²SCAN+SOC single point with band energies, 2 runs (16 atoms, 40 k-points, bands at 78 k-points): 86 s to 2.4 min each on 16 vCPUs (Intel Xeon).", "BoltzTraP2, band interpolation and Boltzmann transport, 3 runs (16 atoms, 9 bands): from 23 s (192 irreducible k-points) to 25 s (264 irreducible k-points) on 4 vCPUs (Intel Xeon), summing to 71 s.", "Together these used 4.6 vCPU-hours."]}}